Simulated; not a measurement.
{"formula": "CuCd2InSe4", "space_group": "Cm", "property": "plasma frequency and Fermi velocity", "method": {"name": "r²SCAN+rVV10", "program": "The DFT code and BoltzTraP2 26.3.1", "known_error": "In our tests on 28 metals, its plasma frequencies missed the measured ones by 13% in the median and were mostly too high, most of all in the magnets Fe and FeSn, at 1.7 and 2.6 times the measured."}, "notes": ["The remaining notes are on the crystal's structure and ground state.", "r²SCAN+rVV10 puts Cu's and Ag's filled d levels too high, so such a compound's gap is typically 0.6 to 1.1 eV too narrow, and can close."], "caution": "Some of these results are doubtful; see the notes after them.", "structure": {"cell": {"a": 15.598, "b": 4.194, "c": 7.246, "beta": 117.7}, "sites": [["Cu", "2a", 0, 0, 0], ["Cd", "2a", 0.2462, 0, 0.8856], ["Cd", "2a", 0.7439, 0, 0.4133], ["In", "2a", 0.4993, 0, 0.4722], ["Se", "2a", 0.0536, 0, 0.727], ["Se", "2a", 0.3108, 0, 0.2961], ["Se", "2a", 0.5544, 0, 0.1859], ["Se", "2a", 0.8244, 0, 0.8156]], "relaxed_in": "r²SCAN+rVV10", "starting_structure": "a calculated one from the Materials Project"}, "values": {"plasma_frequency_eV": null, "rms_fermi_velocity_1e5_m_per_s": null, "resistivity_times_mean_free_path_1e-16_ohm_m2": null}, "ground_state": {"method": "r²SCAN+rVV10", "program": "dft", "energy_above_hull_meV_per_atom": 28, "magnetic_order": "none"}, "notes_on_the_results": {"notes": ["BoltzTraP2 interpolated the bands from 6132 irreducible k-points. The sums over the Fermi surface are at 300 K, without spin–orbit coupling. The plasma frequency is Drude's, unscreened. All electrons are taken to have one mean free path λ, which isn't calculated. Correlations that make electrons heavier are left out. The figures below failed a check, so they are only a guide, and aren't given as values.", "The plasma frequency is 0.21 eV along b, 0.17 at 5° from the normal to the ab plane and 0.16 at 5° from a, with a root mean square of 0.18. The root-mean-square velocity is 3.60 × 10⁵ m/s.", "The resistivity times λ is 4500 × 10⁻¹⁶ Ω m² along b, 8300 at 2° from the normal to the ab plane and 10000 at 2° from a, with a harmonic mean of 6800. A product of over 999 isn't given as a value, since it is only rough, and the k-mesh's noise can make it far too low.", "With under 0.02 states per eV and atom at the Fermi level the sums are unsure, since the k-meshes may miss or misjudge such small pockets of carriers. The valence and conduction bands overlap by next to nothing, if at all, so the number of carriers depends strongly on the temperature.", "A plasma frequency under 0.2 eV may be mostly the k-mesh's noise."]}, "run_times": {"this_property": ["r²SCAN+rVV10 single point with band energies, 11 runs (8 atoms, 240 k-points): from 13 s (bands at 112 k-points) to 94 s (bands at 2,044 k-points) on 16 vCPUs (AMD EPYC), summing to 7.9 min.", "BoltzTraP2, band interpolation and Boltzmann transport, 4 runs (8 atoms, 4 bands): from 3 s (112 irreducible k-points) to 20 s (2,017 irreducible k-points) on 4 vCPUs (Intel Xeon), summing to 31 s.", "BoltzTraP2, band interpolation and Boltzmann transport (8 atoms, 4 bands, 6,132 irreducible k-points): 83 s on 32 vCPUs (Intel Xeon).", "Together these used 2.9 vCPU-hours."]}}